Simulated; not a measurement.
{"formula": "Sr2Pt3O8", "space_group": "C2/m", "property": "orbital make-up of the electronic states", "method": {"name": "r²SCAN, with Löwdin's projections of the states", "program": "our DFT code", "known_error": "In our tests on 61 crystals, our DFT code and VASP agreed within 0.05 eV on a centre and 1 point on a share nine times in ten, but another choice of orbitals often changes a share by 10 to 60% of itself, and typically moves a centre by 0.1 eV, or by 0.3 for an early metal's d and 0.7 for a metal's p."}, "notes": ["Our DFT code projects the states on free atoms' orbitals, made orthogonal by Löwdin's method, and our own script averages over energy, so counts and shares are approximate.", "A shell's centre is the mean energy of the middle 80% of its filled states, over all its element's atoms, and its marks are the means around their 10% and 90% points. Its count includes its share of the bonds, so a formally empty shell has one too.", "What a shell has below the lowest energy that is counted, as in the 2s bands of N, O and F, is left out, so its count can be short.", "Energies are from the valence-band top, and states are counted down to −12 eV. A shell may have gaps between its marks, so its centre is a mean and needn't be a level. Weight in a distant band can pull a mark far out, and the centre too.", "The shares of the highest filled and the lowest empty state are means over any states that are degenerate with them. Those within 0.3 eV can differ, since a flatter band nearby can outweigh that state.", "The rest of the states lies in shells that aren't named, such as most elements' outer s, or in no orbital, as between the atoms. Most metals' empty p shells aren't projected on, so their neighbours' counts and shares take in part of that weight.", "The empty d shell of Sr is projected on for the shares, and not for the counts.", "The d shell of Sr is wide enough to take in part of the neighbours' states, so its weight in the filled states can be too high.", "These states are calculated without spin–orbit coupling, which would split Pt 5d.", "The remaining notes are on the crystal's structure and ground state.", "In our tests on compounds of Rh, Ir, Pd, Pt or Au with oxygen or a halogen, the gap in r²SCAN was typically 30 to 50% narrower than HSE06's, which may itself be too wide."], "structure": {"cell": {"a": 11.575, "b": 6.306, "c": 5.37, "beta": 110.24}, "sites": [["Sr", "4i", 0.2802, 0, 0.8361], ["Pt", "2a", 0, 0, 0], ["Pt", "4h", 0, 0.2529, 0.5], ["O", "4i", 0.091, 0, 0.4016], ["O", "4i", 0.4031, 0, 0.5545], ["O", "8j", 0.1007, 0.2217, 0.8909]], "relaxed_in": "r²SCAN", "starting_structure": "a calculated one from the Alexandria database"}, "values": {"filled_shells": {"Pt 5d": {"electrons_per_atom": 7.6, "centre_eV": -4.03, "lower_mark_eV": -7.1, "upper_mark_eV": -0.8}, "O 2p": {"electrons_per_atom": 5.0, "centre_eV": -3.89, "lower_mark_eV": -6.9, "upper_mark_eV": -1.0}}, "shares_within_0.3_eV_of_the_valence_band_top_percent": {"O 2p": 54, "Pt 5d": 41, "Sr 4d": 2, "the rest": 3}, "shares_within_0.3_eV_of_the_conduction_band_bottom_percent": {"Pt 5d": 50, "O 2p": 33, "Sr 4d": 5, "the rest": 12}, "shares_of_the_highest_filled_state_percent": {"O 2p": 55, "Pt 5d": 39, "Sr 4d": 1, "the rest": 5}, "shares_of_the_lowest_empty_state_percent": {"Pt 5d": 50, "O 2p": 29, "Sr 4d": 8, "the rest": 12}}, "ground_state": {"method": "r²SCAN", "program": "our DFT code", "energy_above_hull_meV_per_atom": 0, "magnetic_order": "none"}, "run_times": {"this_property": ["Our DFT code, r²SCAN single point with density of states, 2 runs (13 atoms, 5×5×5 k-mesh, 1,100-point k-mesh for the density of states): 22 to 23 s each on 16 vCPUs (AMD EPYC).", "Of these, the runs added for the analysis of the shells (methods run: r²SCAN) used 5.9 vCPU-minutes.", "Of these, the runs added for the analysis of the band edges (methods run: r²SCAN) used 6.1 vCPU-minutes.", "A calculation may also rest on runs that weren't added for it."]}}